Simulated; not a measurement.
{"formula": "CoF2", "space_group": "P4_2/mnm", "property": "dielectric response", "method": {"name": "r²SCAN+U (U = 2.3 eV on Co) finite displacements for the vibrations and the Born charges, by forces and Berry phases, and HSE06 perturbation theory for the electronic permittivity, at 0 K, in its magnetic order", "program": "dft", "known_error": "In our tests of this method on magnetic insulators in which HSE06 gave a value, most of them with a U, the electronic permittivity was typically 5% from the measured one (12 crystals, whose mean errors reached 10%), and the static one typically 7% (15, many measured at room temperature, whose mean errors reached 21%)."}, "notes": ["Perturbation theory here doesn't take r²SCAN with spin, so the electronic permittivity is HSE06's, on the same structure.", "The indices and the reflectance, at normal incidence, hold well below the gap and above the vibrations, and the polarisability is by Clausius and Mossotti's relation. A single permittivity is a mean over directions, and the single index and the reflectance follow from the mean electronic permittivity. The principal indices are listed lowest first, and the birefringence is their spread.", "Tensors have x along a and y in the plane of a and b, and a Born tensor is that of the atom at its site's listed position, with a row for each direction of the field.", "The listed frequencies are harmonic, at Γ and transverse, with each degenerate set given once. Stability away from Γ wasn't calculated.", "The remaining notes are on the crystal's structure and ground state.", "In our tests on five chlorides and bromides, the gap in r²SCAN with a U was up to 1.5 eV too narrow. We have tested no fluoride, whose gap may be several eV too narrow.", "r²SCAN+U can choose the wrong magnetic order, or give one to a crystal that really has none."], "structure": {"cell": {"a": 4.69, "c": 3.189}, "sites": [["Co", "2a", 0, 0, 0], ["F", "4f", 0.3043, 0.3043, 0]], "relaxed_in": "r²SCAN+U (U = 2.3 eV on Co)", "starting_structure": "a measured one from the Crystallography Open Database"}, "values": {"static_permittivity": 5.8, "electronic_permittivity": 2.41, "ionic_permittivity": 3.39, "refractive_index": 1.55, "principal_refractive_indices": [1.544, 1.544, 1.568], "birefringence": 0.025, "reflectance_below_the_gap": 0.047, "electronic_polarisability_Å3_per_formula_unit": 2.67, "static_permittivity_tensor": [[6.22, 0, 0], [0, 6.22, 0], [0, 0, 4.95]], "electronic_permittivity_tensor": [[2.38, 0, 0], [0, 2.38, 0], [0, 0, 2.46]], "born_charges_e": [{"site": "Co", "mean": 2.24, "tensor": [[2.19, 0.19, 0], [0.19, 2.19, 0], [0, 0, 2.32]]}, {"site": "F", "mean": -1.12, "tensor": [[-1.1, -0.43, 0], [-0.43, -1.1, 0], [0, 0, -1.16]]}], "infrared_active_frequencies_cm-1": [180, 273, 363, 411], "permittivity_that_each_adds": [1.56, 0.06, 0.83, 0.94], "other_optical_frequencies_cm-1": [57, 161, 223, 269, 383, 386, 516], "highest_polar_longitudinal_frequency_cm-1": 533}, "measured": ["The measured static permittivity is 4.91, along c, at room temperature, by infrared reflectivity, on a single crystal (Dubrovin et al., arXiv:2406.15574, 2024).", "The measured static permittivity is 5.79, in the basal plane, at room temperature, by infrared reflectivity, on a single crystal (Dubrovin et al., arXiv:2406.15574, 2024).", "The measured electronic permittivity is 2.25, in the basal plane, at room temperature, by infrared reflectivity, on a single crystal (Dubrovin et al., arXiv:2406.15574, 2024).", "A static permittivity can change greatly with temperature where a phonon is soft.", "Measured: electronic permittivity 2.25 (rutile, single crystal, in the basal plane, 300 K, infrared reflectivity).", "Measured: refractive index 1.52 (at 589 nm, in the basal plane).", "Measured: refractive index 1.524 (at 589 nm, middle principal value).", "Measured: static permittivity 4.91 (rutile, single crystal, along c, 300 K, infrared reflectivity).", "Measured: static permittivity 5.79 (rutile, single crystal, in the basal plane, 300 K, infrared reflectivity)."], "ground_state": {"method": "r²SCAN+U", "program": "dft", "energy_above_hull_meV_per_atom": 0, "magnetic_order": "antiferromagnetic"}, "notes_on_the_results": {"notes": ["Of the 3.39 that the ions add to the mean permittivity, 1.56 comes from the vibration at 180 cm⁻¹ (kinetic energy 73% F and 27% Co), 0.94 from that at 411 cm⁻¹ (82% F and 18% Co) and 0.83 from that at 363 cm⁻¹ (61% F and 39% Co). The polar vibrations' mean frequency, weighted by what each adds and taken over inverse squares, is 236 cm⁻¹.", "The lowest optical vibration's kinetic energy is 100% F, and the highest one's 100% F.", "The structure's symmetry forbids piezoelectricity.", "For comparison, the crystal was relaxed again and calculated wholly in PBEsol, with a U of 3.32 eV on Co. Its volume there is 0.5% smaller. That gives a mean electronic permittivity of 2.77 and a static one of 6.35, with the lowest vibration at 63 cm⁻¹. That relaxation, and any run in PBEsol with phonons or Berry phases, count in this record's times, but not in its values."]}, "run_times": {"this_property": ["r²SCAN+U finite-difference Γ-point phonons with their ground state (6 atoms, 175 k-points, spin-polarised): 85 s on 16 vCPUs (AMD EPYC).", "r²SCAN+U single point with Berry-phase polarisation, 6 runs (6 atoms, 175 k-points, spin-polarised): 16 to 76 s each on 4 vCPUs (AMD EPYC), summing to 3.2 min.", "HSE06 single point (6 atoms, 45 k-points, spin-polarised): 16 s on 16 vCPUs (AMD EPYC).", "HSE06 DFPT permittivity and Born charges with their ground state (6 atoms, 45 k-points, 96-point k-mesh for the field's response in a reduced basis, 36-point k-mesh for the exact exchange in that response, spin-polarised): 8.4 min on 16 vCPUs (AMD EPYC).", "PBEsol+U single point, 5 runs (6 atoms, spin-polarised): from 3 s (72 k-points, light settings) to 10 s (512 k-points) on 4 vCPUs, summing to 27 s.", "PBEsol+U search for the lowest filling of the orbitals, 2 runs (6 atoms, 45 k-points, spin-polarised, light settings): 2 to 9 s each on 4 vCPUs.", "PBEsol+U relaxation (6 atoms, 175 k-points, spin-polarised, 5 steps): 9 s on 4 vCPUs (AMD EPYC).", "PBEsol+U single point with band energies, 2 runs (6 atoms, 512 k-points, spin-polarised): 8 s (bands at 55 k-points) and 14 s (bands at 166 k-points) on 4 vCPUs (AMD EPYC).", "PBEsol+U DFPT Γ-point phonons, permittivity and Born charges with their ground state (6 atoms, 175 k-points, spin-polarised): 51 s on 16 vCPUs (AMD EPYC).", "Together these used 3.2 vCPU-hours."]}}